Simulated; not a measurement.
{"formula": "Gd3MnAlS7", "space_group": "P6_3", "property": "electronic permittivity and Born charges", "method": {"name": "HSE06 perturbation theory, with the ions held, on the structure from r²SCAN, in its magnetic order and averaged over that order's domains", "program": "dft", "known_error": "In our tests of HSE06 on 15 magnetic insulators, beside four in which it gave no value or didn't finish, the electronic permittivity was typically 6% from the measured one, and no crystal's mean error was much over 10%, except in two compounds of Eu, whose values were 20 and 51% too high."}, "notes": ["The indices and the reflectance, at normal incidence, hold well below the gap and above the vibrations, and the polarisability is by Clausius and Mossotti's relation. A single permittivity is a mean over directions, and the single index and the reflectance follow from the mean electronic permittivity. The principal indices are listed lowest first, and the birefringence is their spread.", "Tensors have x along a and y in the plane of a and b, and a Born tensor is that of the atom at its site's listed position, with a row for each direction of the field. An element's sites are numbered in the structure's order.", "The structure's stability wasn't tested in HSE06.", "The remaining notes are on the crystal's structure and ground state.", "r²SCAN can choose the wrong magnetic order, or give one to a crystal that really has none."], "caution": "Some of these results are doubtful; see the notes after them.", "values": {"electronic_permittivity": 6.36, "refractive_index": 2.52, "principal_refractive_indices": [2.516, 2.516, 2.535], "birefringence": 0.019, "reflectance_below_the_gap": 0.187, "electronic_polarisability_Å3_per_formula_unit": 38.9, "electronic_permittivity_tensor": [[6.33, 0, 0], [0, 6.33, 0], [0, 0, 6.43]], "born_charges_e": [{"site": "Gd", "mean": 4.05, "tensor": [[3.53, -0.12, 0.19], [-0.04, 4.86, 0.52], [0.2, 0.05, 3.75]]}, {"site": "Mn", "mean": 2.23, "tensor": [[1.95, -0.01, 0], [0.01, 1.95, 0], [0, 0, 2.78]]}, {"site": "Al", "mean": 2.63, "tensor": [[2.42, 0.05, 0], [-0.05, 2.42, 0], [0, 0, 3.04]]}, {"site": "S1", "mean": -2.35, "tensor": [[-2.2, -0.02, 0], [0.02, -2.2, 0], [0, 0, -2.64]]}, {"site": "S2", "mean": -2.57, "tensor": [[-2.68, -0.05, 0.14], [-0.14, -2.25, -0.46], [0.08, -0.21, -2.78]]}, {"site": "S3", "mean": -2.31, "tensor": [[-2.52, 0.23, 0.24], [0.26, -2.39, -0.13], [0.38, -0.13, -2.03]]}]}, "structure": {"cell": {"a": 9.764, "c": 6.155}, "sites": [["Gd", "6c", 0.1512, 0.3791, 0], ["Mn", "2a", 0, 0, 0.3169], ["Al", "2b", "1/3", "2/3", 0.423], ["S", "2b", "1/3", "2/3", 0.7856], ["S", "6c", 0.1016, 0.2407, 0.582], ["S", "6c", 0.0941, 0.5732, 0.27]], "relaxed_in": "r²SCAN", "starting_structure": "a calculated one from the Materials Project"}, "ground_state": {"method": "r²SCAN", "program": "dft", "energy_above_hull_meV_per_atom": 2, "magnetic_order": "antiferromagnetic"}, "notes_on_the_results": {"notes": ["Those differ slightly, which adds to the error of any difference between the runs, and can by itself fail a check.", "The field's k-mesh was a little too coarse. So HSE06's response is corrected by half of the change that PBEsol+U shows from that mesh to a converged one, since HSE06's electronic permittivity changed by about that share in our tests. Uncorrected, the mean electronic permittivity is 6.24.", "The remaining notes are on the crystal's structure and ground state.", "Without a U, the gap in r²SCAN of a compound with moments on an open d shell can be several times too narrow."]}, "run_times": {"this_property": ["HSE06 single point (48 atoms, 6 k-points, spin-polarised): 5.2 min on 16 vCPUs (Intel Xeon).", "HSE06 DFPT permittivity and Born charges with their ground state (48 atoms, 6 k-points, spin-polarised): 2.3 h on 32 vCPUs (Intel Xeon).", "PBEsol+U single point, 2 runs (48 atoms, spin-polarised): 20 s (12 k-points) and 84 s (40 k-points) on 16 vCPUs.", "PBEsol+U single point with band energies, 3 runs (48 atoms, 40 k-points, spin-polarised): from 3.1 min (bands at 9 k-points) to 6.0 min (bands at 45 k-points) on 16 vCPUs (Intel Xeon), summing to 15 min.", "PBEsol+U DFPT permittivity and Born charges with their ground state (48 atoms, 6 k-points, spin-polarised): 13 min on 16 vCPUs (AMD EPYC).", "PBEsol+U DFPT permittivity and Born charges with their ground state (48 atoms, 30 k-points, further k-points of its own for the field's response, spin-polarised): 7.2 min on 16 vCPUs (Intel Xeon).", "Together these used 85 vCPU-hours."]}}